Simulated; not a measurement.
{"formula": "C16H8Br2O4", "space_group": "C2/c", "property": "relaxed structure and formation energy", "method": {"name": "r²SCAN+rVV10", "program": "dft", "known_error": "On molecular and organic crystals with hydrogen in our tests, none with a Hubbard U, it put 14 formation energies 0.1 eV per atom below their measured enthalpies, and made volumes 5% too small, on average. Its competing phases and elements may have used any of our builds. Put on one zero, their energies agreed within 0.13 meV per atom in nine of ten, but about one magnetic run in fifty ended in another state."}, "notes": ["The hull is built from a list of measured and predicted phases of these elements, in the same method. Most of those were relaxed by a learned potential and then loosely by DFT, which in a few left the potential's cell as it was.", "The formation energy leaves out zero-point energy, which matters with so much hydrogen.", "The cohesive energy is relative to free atoms, and not to free molecules.", "An organic compound can lie far above the hull and still keep, since its bonds change only over high barriers.", "The groups are judged by their atoms' distances, and leave out bonds to metals.", "A label such as C1 counts that element's sites, in the structure's order.", "The formation energy is relative to graphite, H₂ molecules, O₂ molecules and solid Br₂.", "Our list of phases has no other structure of this formula, so none was compared.", "In a crystal of molecules, the gap in r²SCAN+rVV10 was typically 35 to 45% narrower than by G₀W₀ in our tests."], "values": {"formation_energy_eV_per_atom": -0.061, "energy_above_hull_meV_per_atom": 394, "cohesive_energy_eV_per_atom": 5.27, "band_gap_eV": 3.54, "gap_is_direct": false, "least_direct_gap_eV": 3.55, "density_g_per_cm3": 2.07, "volume_Å3_per_atom": 11.36, "magnetic_order": "none", "covalent_groups_of_non_metals_per_formula_unit": {"C16H8Br2O4": 1}, "dimensions_of_bonding": 0, "is_polar": false, "nearest_neighbours_Å": {"C–H": 1.08, "C–C": 1.36, "C–O": 1.36, "C–Br": 1.87}, "neighbours": {"C1, C3 and C5": "3 C at 1.36 to 1.46 Å", "C2": "2 C at 1.36 and 1.44 Å (108° apart) and 1 Br at 1.87 Å", "C4, C6, C7 and C8": "1 H at 1.08 Å, 1 C at 1.36 to 1.37 Å and 1 O at 1.36 Å (C–C–O 109 to 111°)", "H1, H2, H3 and H4": "1 C at 1.08 Å", "O1 and O2": "2 C at 1.36 Å (107° apart)", "Br": "1 C at 1.87 Å"}, "lowest_mixture_of_other_formulas": [{"formula": "C", "share_of_atoms": 0.517}, {"formula": "(H3O)Br", "space_group": "R3m", "share_of_atoms": 0.25, "formation_energy_eV_per_atom": -0.827, "structure_is_from": "the Materials Project"}, {"formula": "(H3O)Br·2H2O", "space_group": "Cc", "share_of_atoms": 0.183, "formation_energy_eV_per_atom": -0.978, "structure_is_from": "the Materials Project"}, {"formula": "CO2", "space_group": "Pa-3", "share_of_atoms": 0.05, "formation_energy_eV_per_atom": -1.384, "structure_is_from": "the Materials Project"}], "energy_above_that_mixture_meV_per_atom": 394}, "structure": {"cell": {"a": 13.168, "b": 7.733, "c": 14.031, "beta": 107.39}, "sites": [["C", "8f", 0.0016, 0.0649, 0.1289], ["C", "8f", 0.0374, 0.2241, 0.097], ["C", "8f", 0.0399, 0.2274, 0.7236], ["C", "8f", 0.0423, 0.3416, 0.4179], ["C", "8f", 0.0603, 0.0948, 0.6586], ["C", "8f", 0.0999, 0.1003, 0.3705], ["C", "8f", 0.1125, 0.3544, 0.727], ["C", "8f", 0.1442, 0.1542, 0.6298], ["H", "8f", 0.0509, 0.4748, 0.4412], ["H", "8f", 0.1295, 0.4756, 0.7666], ["H", "8f", 0.1597, 0.0261, 0.3506], ["H", "8f", 0.186, 0.1051, 0.5803], ["O", "8f", 0.127, 0.2668, 0.3982], ["O", "8f", 0.1761, 0.3117, 0.6703], ["Br", "8f", 0.1693, 0.2676, 0.0769]], "relaxed_in": "r²SCAN+rVV10", "before_relaxation": {"source": "a measured one from the Crystallography Open Database", "space_group": "C2/c", "cell": {"a": 13.204, "b": 7.707, "c": 14.797, "beta": 107.15}, "sites": [["C", "8f", 0.0009, 0.0654, 0.1304], ["C", "8f", 0.0362, 0.2226, 0.0963], ["C", "8f", 0.0402, 0.2246, 0.7245], ["C", "8f", 0.0424, 0.3404, 0.4183], ["C", "8f", 0.059, 0.0962, 0.6601], ["C", "8f", 0.0991, 0.1032, 0.368], ["C", "8f", 0.112, 0.352, 0.729], ["C", "8f", 0.1414, 0.1576, 0.6321], ["H", "8f", 0.048, 0.449, 0.441], ["H", "8f", 0.125, 0.456, 0.763], ["H", "8f", 0.152, 0.03, 0.352], ["H", "8f", 0.173, 0.115, 0.59], ["O", "8f", 0.1268, 0.27, 0.3971], ["O", "8f", 0.1746, 0.3144, 0.6729], ["Br", "8f", 0.1669, 0.2625, 0.0751]]}}, "measured": ["Measured at 200 K: a = 13.204 Å, b = 7.707 Å, c = 14.797 Å and β = 107.15° (Fallon et al., Chemical Science, 2012; COD 1515150). The relaxed volume is 5.2% smaller. In the measured cell, the relaxed fractional coordinates put every atom but H within 0.07 Å of its measured place, and every H within 0.27 Å. A measured place of H is often rough, above all where it was found with X-rays, which hardly see H and put it too near the atom that it is bonded to."], "notes_on_the_results": {"notes": ["DFT reaches this structure both by itself and after a learned potential has taken the relaxation's first steps. No distortion of lower symmetry was looked for, except any that an order of spins or orbitals brings, so the crystal may be unstable against one.", "Its volume ends 5% smaller than in the measured structure from which it began. The calculation leaves out thermal and zero-point expansion.", "The strongest bonds, judged by their lengths, form separate C₁₆H₈O₄Br₂ groups, and the shortest contact between those is H–H at 2.45 Å. Between atoms other than H it is O–O at 3.08 Å.", "No moments survive from a start with parallel spins.", "The band gap is indirect, from the zone-boundary point k = (0.5, 0.5, 0) to a point near k = (0, 0.58, 0). At their nearest, the two edges' k-points lie 0.26 Å⁻¹ apart. The least direct gap lies at the zone-boundary point k = (0.5, 0.5, 0). Here k is in the reciprocal axes of the conventional cell."]}, "run_times": {"relaxation_and_ground_state": ["The learned potential PET-MAD, first guess at the structure, which DFT may not use (60 atoms): 31 s on 4 vCPUs (AMD EPYC).", "r²SCAN+rVV10 single point, 2 runs (60 atoms, 15 k-points, spin-polarised): 10 to 16 s each on 16 vCPUs.", "r²SCAN+rVV10 relaxation, 5 runs (60 atoms): from 8 s (18 k-points, 2 steps) to 22 s (64 k-points, 2 steps) on 16 vCPUs, summing to 87 s.", "r²SCAN+rVV10 single point with band energies, 3 runs (60 atoms, 18 k-points): from 10 s (bands at 24 k-points) to 12 s (bands at 50 k-points) on 16 vCPUs (AMD EPYC), summing to 33 s.", "Together these used 41 vCPU-minutes."]}}